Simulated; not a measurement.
{"formula": "La6WO12", "space_group": "R-3", "property": "point defect", "of": {"defect": "W on La's site"}, "method": {"name": "r²SCAN supercell at one k-point, searched from several starting structures in PBEsol, relaxed in VASP, given its energies by single points in our DFT code, corrected for its size, and set against HSE06's band edges", "program": "VASP 6.6.1 for the supercells' structures, with our DFT code for their energies, our DFT code for the band edges and the permittivity, our DFT code for the search for higher spins, and pydefect 0.10.1 for the correction", "known_error": "This sort of defect wasn't checked systematically, but donors' levels deeper than 0.1 eV were 0.4 eV from measured ones on average, and anion vacancies' 0.6 eV; formation energies were 0.5 eV off for Schottky and Frenkel pairs, nearly all in halides, and a like calculation of neutral oxygen vacancies was 0.8 eV off. All those tests but the oxygen vacancies' had VASP's energies for the supercells, and not our DFT code's. For those energies the cells weren't relaxed again in our DFT code, which would usually change the energies only slightly. A capture's relaxation and emission peak are more sensitive to that."}, "notes": ["Charges from +3 to −3 were calculated, in a supercell of 57 atoms whose images lie 9.9 Å apart. There, at one mean-value k-point, away from Γ, VASP relaxed 32 defect structures with PBEsol, and then, with r²SCAN, the best at each charge that the defect held. A relaxation stops, often at its first step in the second functional, once it is predicted to gain under 4 meV more in the first or 8 meV in the second, and that gain is counted. One that runs out of steps may have up to 50 meV left. The size correction (after Kumagai and Oba) uses a static permittivity of 20 to 29 by axis.", "Where W has a partly filled d or f shell, its levels are less sure, since r²SCAN misplaces such a shell.", "The remaining notes are on the crystal's structure and ground state.", "In a wide-gap oxide of Ti, V, Nb, Ta, Mo or W, the gap in r²SCAN is typically 0 to 15% below the measured edge of absorption, by our tests."], "caution": "Some of these results are doubtful; see the notes after them.", "structure": {"cell": {"a": 10.305, "c": 9.935}, "sites": [["La", "18f", 0.0477, 0.7916, 0.6487], ["W", "3a", 0, 0, 0], ["O", "18f", 0.0372, 0.8095, 0.4045], ["O", "18f", 0.04, 0.8649, 0.8937]], "relaxed_in": "r²SCAN", "starting_structure": "a calculated one from the Alexandria database"}, "values": {"host_band_gap_eV": 4.57, "stable_charges": null, "transition_levels": [{"charges": "+3/+2", "above_valence_band_eV": null, "below_conduction_band_eV": null}, {"charges": "+2/+1", "above_valence_band_eV": 3.61, "below_conduction_band_eV": 0.96}, {"charges": "+1/0", "above_valence_band_eV": 3.81, "below_conduction_band_eV": 0.76}, {"charges": "0/-3", "above_valence_band_eV": null, "below_conduction_band_eV": null}], "formation_energy_with_fermi_level_at_valence_band_top_eV": {"+3": -7.89, "+2": -4.64, "+1": -1.03, "0": 2.78, "-2": 12.08, "-3": 16.38}, "formation_energy_with_fermi_level_in_mid_gap_eV": null, "growth_for_these_energies": {"favours_the_defect": "most", "chemical_potentials_from_elements_at_0_K_eV": {"W": 0.0, "La": -3.82}, "in_equilibrium_with": ["elemental W", "solid La₂WO₆ from the Materials Project"]}, "opposite_growth": {"chemical_potentials_from_elements_at_0_K_eV": {"W": -8.03, "La": -7.56}, "in_equilibrium_with": ["O₂ gas at 1000 K and 1 bar", "solid La₂O₃ from the Materials Project"], "adds_to_formation_energy_eV": 4.29}, "unpaired_electrons": {"+3": 0, "+2": 1, "+1": null, "0": 1, "-3": null}}, "ground_state": {"method": "r²SCAN", "program": "our DFT code", "energy_above_hull_meV_per_atom": 0, "magnetic_order": "none"}, "notes_on_the_results": {"notes": ["Aligned by the mean electrostatic potential, HSE06's valence-band top lies 0.66 eV below r²SCAN's, and its conduction-band bottom 0.42 eV above r²SCAN's, whose gap is 3.49 eV with the supercell's settings. These values leave out spin–orbit coupling, which narrows the ground state's gap by 0.10 eV. Unless it is said below, a deep level stays put while those edges move, so its depth changes by that edge's shift.", "The formation energies and levels are from single points in our DFT code with r²SCAN, at the same k-point, on the structures that VASP relaxed: the perfect cell's and the defect's at charges of +3, +2, +1, 0, −1, −2 and −3. The elements' energies are our DFT code's too, as the chemical potentials are. The structures, the spins, the orbitals that decide which states count and the relaxation that follows a capture are VASP's. So are r²SCAN's own gap and band edges above, and the energy by which the perfect crystal traps a carrier, which therefore compares only roughly with the energies here.", "At a charge of +3, it has 5 O at 1.78 to 1.92 Å, where La had 7 O at 2.33 to 2.77 Å (of which 2 O are now 3.28 to 3.60 Å away), and lies 0.5 Å off the site, and one O atom has moved 1.0 Å towards the defect's site. At a charge of +2, with one unpaired electron and 78% of the atoms' spin on one W, it has 5 O at 1.87 to 2.08 Å, where La had 7 O at 2.33 to 2.77 Å (of which 2 O are now 3.51 to 3.56 Å away), and lies 0.6 Å off the site, and one O atom has moved 0.8 Å towards the defect's site. At a charge of +1, it has 5 O at 1.88 to 2.14 Å, where La had 7 O at 2.33 to 2.77 Å (of which 2 O are now 3.62 to 3.68 Å away), and lies 0.7 Å off the site. At a charge of 0, with one unpaired electron and 64% of the atoms' spin on one W, it has 5 O at 1.89 to 2.07 Å, where La had 7 O at 2.33 to 2.77 Å (of which 2 O are now 3.63 to 3.66 Å away), and lies 0.7 Å off the site. At a charge of −3, with two unpaired electrons and 78% of the atoms' spin on two W, it has 5 O at 1.96 to 2.38 Å, where La had 7 O at 2.33 to 2.77 Å (of which 2 O are now 3.73 to 3.88 Å away), and lies 1.2 Å off the site, and one O atom has moved 0.8 Å towards the defect's site.", "Where a closed shell's last filled and first empty orbitals lay close in energy and were at least partly localised, our DFT code relaxed it in r²SCAN both without spin and as a triplet. For the charge of +1, where they lay 0.88 eV apart, the triplet lies 0.05 eV higher than the closed shell. So the spin at +1 is unsure in r²SCAN. For the charge of −3, where they lay 0.32 eV apart, the triplet was then relaxed in VASP too, and there it lies 0.27 eV lower than the closed shell, and so takes its place. The same test on that triplet gave a quintet, which lies 0.10 eV higher than the triplet. So the spin at −3 is unsure in r²SCAN. No state with opposed spins and no net moment was sought.", "This method gives each carrier all of its band edge's move from r²SCAN to HSE06, or none of it, though a carrier may really take a part. Carriers in a wide orbital are given all of it, which raises the calculated state by 0.4 eV at a charge of −1, and may be too much. So the energy at a charge of −1 turns on that, and isn't settled. That leaves the list of stable charges and the level (0/−3) unsettled.", "These numbers aren't settled, and are only for information. The charges that came out stable are +3, +2, +1, 0 and −3. With the Fermi level at the valence-band top, the formation energy came out at 7.55 eV at a charge of −1. Counted from the valence-band top, the runs put the level (0/−3) at 4.53 eV.", "O₂ is taken as no richer than at 1000 K and 1 bar, and all else is at 0 K. With the Fermi level less than 2.63 eV above the valence-band top its energy is below zero, so it would form until it had pushed the Fermi level back.", "By this method, the last electron at a charge of −3 is bound hardly more deeply, if at all, than one that traps itself in the perfect crystal, which gains 0.84 eV with its self-interaction avoided. So it may belong or pass to the host, and that charge may not be stable. The charge +1 is stable by only 0.10 eV, which is within this method's error, so it may not be stable at all. Each charge's spin was chosen at a k-point that splits degenerate levels, and in PBEsol unless another came close there or a triplet was run as above, so a higher one may be the true one. Only the nearest neighbours are listed, so longer bonds may be left out. In such a compound of W, HSE06's gap may be too wide as well as too narrow, and the levels' depths err with it. The edges' error also passes into the formation energies of charged states, and of those with a shallow or localised carrier.", "At one or more charges, the potentials at the distant atoms, on which the correction for the supercell's size is aligned, disagree among themselves. So that correction is unusually uncertain there, and the values that it's likeliest to spoil aren't given."]}, "run_times": {"this_property": ["Our DFT code, r²SCAN single point, 9 runs: from 10 s (19 atoms, 54 k-points) to 1.8 min (57 atoms, 1 k-point, spin-polarised, charged cell) on 4 vCPUs, summing to 9.9 min.", "Our DFT code, HSE06 single point with band energies (19 atoms, 3×3×3 k-mesh, bands at 3 k-points): 98 s on 16 vCPUs (AMD EPYC).", "Our DFT code, r²SCAN single point with band energies (19 atoms, 81 k-points, bands at 4 k-points): 17 s on 4 vCPUs (AMD EPYC).", "Our DFT code, r²SCAN DFPT Γ-point phonons, permittivity and Born charges with their ground state (19 atoms, 54 k-points, further k-points of its own for the field's response): 55 s on 16 vCPUs (AMD EPYC).", "pydefect, finite-size charge corrections, 41 runs: 2 to 4 s each on 4 vCPUs, summing to 1.8 min.", "Our DFT code, r²SCAN relaxation of a supercell's atoms, to compare its spins, 6 runs (57 atoms, 1 k-point): from 2.0 min (3 steps) to 14 min (spin-polarised, 5 steps) on 4 vCPUs (Intel Xeon), summing to 41 min.", "Its runs, timed or not, include those on the perfect crystal, and any on an element, but not those behind its hull of competing phases."]}}